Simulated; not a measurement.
{"formula": "TiNb2Pt", "space_group": "P4_2/mmc", "property": "Bader charges", "method": {"name": "r²SCAN, with Bader's analysis of the density", "program": "our DFT code", "known_error": "In our tests on over 100 crystals, our DFT code's and VASP's mean charges of an element differed by 0.01 e in the median, and by about 0.3 e at most, in perchlorates, where our DFT code's match a calculation with all the electrons."}, "notes": ["A Bader charge is not an oxidation state: in a salt it's usually smaller, and in an alloy it also counts how the atoms share the space.", "Our own script averages the atoms' charges, and gives any maximum of the density on a bond between two like atoms of a non-metal or metalloid to those atoms.", "Electrons between the atoms, as in an electride, count as an atom's unless the density has a maximum there.", "The values leave out spin–orbit coupling."], "structure": {"cell": {"a": 5.131, "c": 5.121}, "sites": [["Ti", "2e", 0, 0, 0.25], ["Nb", "4k", 0.2497, 0.5, 0.5], ["Pt", "2c", 0, 0.5, 0]], "relaxed_in": "r²SCAN", "starting_structure": "a calculated one from the Open Quantum Materials Database"}, "values": {"mean_charges_e": {"Ti": 1.07, "Nb": 0.63, "Pt": -2.33}, "mean_basin_volumes_Å3": {"Ti": 11.4, "Nb": 15.6, "Pt": 24.8}}, "ground_state": {"method": "r²SCAN", "program": "our DFT code", "energy_above_hull_meV_per_atom": 12, "magnetic_order": "none"}, "notes_on_the_results": {"notes": ["The remaining notes are on the crystal's structure and ground state.", "The crystal lies 12 meV per atom above another structure of this formula, one built by analogy with a form of TiV₂Pt, in space group Ama2."]}, "run_times": {"this_property": ["Our DFT code, r²SCAN single point with Bader charges (8 atoms, 640 k-points): 25 s on 4 vCPUs (AMD EPYC)."]}}